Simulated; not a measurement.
{"formula": "Mn3Ni2", "space_group": "P4/mmm", "property": "optical response and colour of a metal", "method": {"name": "r²SCAN", "program": "dft", "known_error": "In our tests on 21 metals, its reflectance near 633 nm missed the measured one by 4 percentage points in the median, but by 19 to 28 in copper, TiN and AuAl₂, and in an earlier test by 38 in VN."}, "notes": ["The spectrum is that of independent particles, without local fields or spin–orbit coupling. The free electrons' damping isn't calculated, but taken as 0.1 eV. The transitions between bands are smeared by 0.1 eV, and their lifetimes, which would smooth peaks and dips, are left out.", "A reflectance is a flat surface's at normal incidence, and the colour is that of its mirror reflection in daylight. They and ε are means over polarisations. The film is free-standing and has that mean ε, and the sunlight is AM1.5G. The sphere is far smaller than the wavelength, and a value for a range is a mean over photon energy. The dip is the lowest clear local minimum from 390 to 750 nm, and its place is only rough.", "These are the figures of the magnetic order that is given, and can change much with that order. The plasma energy and colour can be far off if the moments are false.", "The lowest plasmon is taken as the first energy at which ε₁ rises through zero with an ε₂ under 2, or under 5 if that zero is sharp. The strongest peak of energy loss can lie far higher. Over 8 eV ε₁ often grazes zero, so the plasmon can be many eV wide, and another zero could have counted. Its energy hasn't been tested against measurement.", "The remaining notes are on the crystal's structure and ground state.", "r²SCAN can give a metal moments that are too large, or that the real one lacks, and can choose the wrong order.", "r²SCAN's large moments on Mn made several metals' volumes over 5% too large in our tests."], "structure": {"cell": {"a": 2.894, "c": 15.382}, "sites": [["Mn", "1a", 0, 0, 0], ["Mn", "1d", 0.5, 0.5, 0.5], ["Mn", "2g", 0, 0, 0.1921], ["Mn", "2g", 0, 0, 0.3862], ["Ni", "2h", 0.5, 0.5, 0.0957], ["Ni", "2h", 0.5, 0.5, 0.2881]], "relaxed_in": "r²SCAN", "starting_structure": "a guess, made by putting other elements into another crystal's structure, and relaxing or resizing it with learned potentials"}, "values": {"unscreened_plasma_energy_of_free_electrons_eV": 4.49, "least_unscreened_plasma_energy_over_polarisations_eV": 3.95, "polarisation_of_plasmon_and_onset": "across c", "lowest_plasmon_eV": 14.52, "interband_onset_eV": null, "reflectance_percent": {"450 nm": 39, "550 nm": 46, "633 nm": 52, "650 nm": 53}, "permittivity_at_633_nm": {"ε1": -2.2, "ε2": 14}, "dip_in_reflectance": {"wavelength_nm": 420, "reflectance_percent": 39}, "interband_ε2": {"0.5 eV": 82, "0.75 eV": 55, "1 eV": 29, "1.25 eV": 18, "1.5 eV": 16, "2 eV": 13, "3 eV": 11, "5 eV": 7.7}, "plasmonic_quality_−ε1/ε2_at_633_nm": 0.16, "colour_CIELAB": {"L*": 74, "a*": 2, "b*": 8, "C*": 8}, "sunlight_absorbed_by_an_opaque_piece_percent": 42, "daylight_through_a_10_nm_film_percent": 34, "width_of_hyperbolic_range_eV": 0.0, "absorption_of_a_small_sphere_in_water_um2_per_um3": {"400 to 700 nm": 19, "700 to 1350 nm": 6.6}, "mean_interband_ε2_from_800_to_2500_nm": 37}, "ground_state": {"method": "r²SCAN", "program": "dft", "energy_above_hull_meV_per_atom": 0, "magnetic_order": "ferrimagnetic"}, "notes_on_the_results": {"notes": ["The free electrons' plasma energy is 4.49 eV (4.7 across c and 4.0 along c). The plasmon is given for light polarised across c, where the crystal conducts best. That polarisation's ε₁ first rises through zero at 2.33 eV, but with an ε₂ of 13 that is too damped to count as a plasmon. The lowest zero that is sharp, or has little loss, is the plasmon at 14.52 eV.", "Up to 8 eV, the mean ε₂ of the transitions between bands has a local peak of 15 at 3.5 eV. For light polarised across c, the ε₂ of the transitions between bands is already over 1 at 0.3 eV, the lowest energy that is looked at, so no onset is given. A clear window, in which it stays under 1 just above the plasmon, is looked for only where the plasmon lies under 5 eV.", "Between 0.5 and 5 eV, a small sphere of it in water absorbs with its most prominent peak at 2.55 eV, where its cross-section for each volume is 21 μm² per μm³ and ε is 1.5 + 8.6i for the polarisation that absorbs most. By 5 eV that cross-section has risen further, to 64. The sphere's plasmon needs ε₁ near −3.5 and a small ε₂.", "From 3.64 eV to 4.13 eV, ε₁ is negative for one polarisation and positive for another, and that is the widest of several such stretches. But to count as hyperbolic it has to be larger in size than ε₂ in both, and no such range is 0.05 eV wide. Within that stretch it comes nearest at 4.00 eV, where ε is 0.37 + 13i across c and −2.0 + 15i along c."]}, "run_times": {"this_property": ["r²SCAN single point with independent-particle optics (10 atoms, 676 k-points, 92 empty bands, spin-polarised): 97 min on 4 vCPUs (AMD EPYC)."]}}